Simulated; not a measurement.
{"formula": "CaIn5O8", "space_group": "F-43m", "property": "surface energy and work function", "of": {"face": "(1 1 1)", "terminations": ["In, with Ca at 0.65 Å beneath it as cut", "In, with 3 O at 0.73 Å beneath it as cut"]}, "method": {"name": "r²SCAN on a slab", "program": "dft", "known_error": "In our r²SCAN tests, work functions were 0.2 eV too low on average and up to 0.7 (37 faces of 16 crystals), and five elements' mean surface energies within 21% of measurement; compounds' are untested."}, "notes": ["The surface stress is rough: in our test on one face of a metal, it went from 0.8 to 1.9 N/m with the mesh and the thickness.", "The cut breaks 10.7 In–O (2.18 to 2.23 Å) and 2.7 Ca–O (2.24 Å) bonds per nm², for the two new faces together.", "The slab's two sides differ, so its energy and stress are their means, and any pair of numbers is in the order of the terminations.", "The slab is bare and stoichiometric. A learned potential (PET-OMat) chose its cut and starting positions, from which r²SCAN relaxed it, with its middle held. A reconstruction may have been missed, and no other thickness was tried."], "caution": "Some of these results are doubtful; see the notes after them.", "structure": {"cell": {"a": 9.276}, "sites": [["Ca", "4a", 0, 0, 0], ["In", "4c", 0.25, 0.25, 0.25], ["In", "16e", 0.6262, 0.6262, 0.6262], ["O", "16e", 0.386, 0.386, 0.386], ["O", "16e", 0.8608, 0.8608, 0.8608]], "relaxed_in": "r²SCAN", "starting_structure": "a calculated one from the Alexandria database", "slab": {"atoms": 28, "thickness_A": 10.7, "surface_cell": {"a": 6.56, "b": 6.56, "gamma": 120.0}}}, "values": {"mean_surface_energy_J_per_m2": 0.8, "work_function_eV": null, "mean_tensile_surface_stress_averaged_over_directions_N_per_m": 1.1, "outer_atoms_move_out_from_slab_middle_A": [{"In": 0.14}, {"In": -0.62}]}, "ground_state": {"method": "r²SCAN", "program": "dft", "energy_above_hull_meV_per_atom": 56, "magnetic_order": "none"}, "notes_on_the_results": {"notes": ["The crystal has next to no gap, but the slab has one of 0.99 eV, and its Fermi level is taken at the middle of that. So its levels are unreliable, and aren't given as values.", "By its gap, even the slab's middle seems to have lost the crystal's carriers. So the surface energy and stress may depend on the slab's thickness, and needn't be a thick crystal's.", "Another cut of this face gives 0.89 J/m², as the mean of its two sides.", "The remaining notes are on the crystal's structure and ground state.", "The ground state's Fermi level lies about 2.3 eV above a gap of about 1.2 eV, with 1 electron between them for every 14 atoms, and about 0.7 eV below a gap of about 0.4 eV, with 1 hole between them for every 14 atoms."]}, "run_times": {"this_property": ["The learned potential PET-OMat, first guess at the structure, which DFT may not use (14 atoms): 11 s on 4 vCPUs (Intel Xeon).", "The learned potential PET-OMat, screening and relaxations of candidate slabs, 3 runs (at most 112 atoms): from 2.2 min (1 face) to 7.0 min (7 faces) on 16 vCPUs (AMD EPYC), summing to 13 min.", "r²SCAN relaxation in a fixed cell, 5 runs (cell with vacuum): from 15 s (28 atoms, 36 k-points, 4 steps) to 1.8 min (56 atoms, 24 k-points, 5 steps) on 16 vCPUs (AMD EPYC), summing to 6.5 min.", "r²SCAN single point, 6 runs: from 17 s (28 atoms, 81 k-points, cell with vacuum) to 2.6 min (28 atoms, 585 k-points) on 16 vCPUs (AMD EPYC), summing to 10 min.", "r²SCAN single point, 2 runs (14 atoms): 2.1 min (1,053 k-points) and 4.0 min (1,080 k-points) on 4 vCPUs (AMD EPYC).", "r²SCAN single point (28 atoms, 504 k-points): 2.9 min on 4 vCPUs (Intel Xeon 6975P-C).", "r²SCAN single point with band energies, 3 runs (cell with vacuum): from 19 s (28 atoms, 81 k-points, bands at 7 k-points) to 1.9 min (56 atoms, 54 k-points, bands at 14 k-points) on 16 vCPUs (AMD EPYC), summing to 3.9 min.", "Together these used 9.6 vCPU-hours.", "These runs were for 5 cuts of its faces together."]}}